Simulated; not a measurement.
{"formula": "Cs3InAs2", "space_group": "Ibam", "property": "relaxed structure and formation energy", "method": {"name": "r²SCAN+rVV10", "program": "dft"}, "notes": ["The hull is built from a list of measured and predicted phases of these elements, in the same method. Most of those were relaxed by a learned potential and then loosely by DFT, which in a few left the potential's cell as it was.", "A label such as Cs1 counts that element's sites, in the structure's order.", "The formation energy is relative to bcc Cs, fcc In and grey As.", "Our list of phases has no other structure of this formula, so none was compared."], "caution": "Some of these results are doubtful; see the notes after them.", "values": {"formation_energy_eV_per_atom": -0.627, "energy_above_hull_meV_per_atom": 3, "cohesive_energy_eV_per_atom": 2.48, "band_gap_eV": 0.82, "gap_is_direct": true, "least_direct_gap_eV": 0.82, "density_g_per_cm3": 4.66, "volume_Å3_per_atom": 39.38, "magnetic_order": "none", "dimensions_of_bonding": 3, "is_polar": false, "nearest_neighbours_Å": {"In–As": 2.74, "Cs–As": 3.57}, "neighbours": {"Cs1": "4 As at 3.58 Å and 2 Cs at 3.59 Å [CsAs₄, with angles of 81, 120 and 132°]", "Cs2": "4 As (1 at 3.57, 1 at 3.73 and 2 at 3.84 Å) and 2 In at 3.79 Å [CsAs₄, with angles of 77, 111, 125 and 138°; 1 more As at 4.25 Å]", "In": "4 As at 2.74 Å [InAs₄ tetrahedron, angles 98 to 116°]", "As": "2 In at 2.74 Å (82° apart) and 6 Cs at 3.57 to 3.84 Å"}, "shortest_distances_of_other_pairs_Å": {"In–In": 3.59}, "lowest_mixture_of_other_formulas": [{"formula": "Cs5In3As4", "space_group": "P2_1/c", "share_of_atoms": 0.518, "formation_energy_eV_per_atom": -0.643, "structure_is_from": "the Materials Project"}, {"formula": "Cs6InAs3", "space_group": "P2_1/m", "share_of_atoms": 0.37, "formation_energy_eV_per_atom": -0.614, "structure_is_from": "the Materials Project"}, {"formula": "Cs5As4", "space_group": "C2/m", "share_of_atoms": 0.111, "formation_energy_eV_per_atom": -0.624, "structure_is_by_analogy": true}], "energy_above_that_mixture_meV_per_atom": 3}, "structure": {"cell": {"a": 8.377, "b": 15.709, "c": 7.182}, "sites": [["Cs", "4a", 0, 0, 0.25], ["Cs", "8j", 0.2216, 0.3238, 0], ["In", "4b", 0.5, 0, 0.25], ["As", "8j", 0.1746, 0.5929, 0]], "relaxed_in": "r²SCAN+rVV10", "before_relaxation": {"source": "a calculated one, made by putting other elements into a structure from the Materials Project or the Crystallography Open Database and relaxing it with the learned potential PET-OMat", "space_group": "Ibam", "cell": {"a": 8.642, "b": 16.088, "c": 7.359}, "sites": [["Cs", "4a", 0, 0, 0.25], ["Cs", "8j", 0.2014, 0.3221, 0], ["In", "4b", 0.5, 0, 0.25], ["As", "8j", 0.1766, 0.5899, 0]]}}, "notes_on_the_results": {"notes": ["DFT reaches this structure both by itself and after a learned potential has taken the relaxation's first steps. No distortion of lower symmetry was looked for, except any that an order of spins or orbitals brings, so the crystal may be unstable against one.", "Through its 4 As, In shares edges with 2 In. That count leaves out Cs.", "The relaxed crystal is itself among the listed phases, one from OQMD.", "No moments survive from a start with parallel spins.", "The band gap is direct, at Γ. The valence bands are as high at a point near k = (0, 0.33, 0), to within 0.01 eV. Here k is in the reciprocal axes of the conventional cell.", "At its size, the gap in r²SCAN+rVV10 is typically 20 to 40% too narrow, by our tests, and can be under half the real one."], "on_the_method": {"known_error": "On compounds with a large volume per atom in our tests, it missed measured formation enthalpies by 0.06 eV per atom and volumes by 1.7% on average. Its competing phases and elements may have used any of our builds. Put on one zero, their energies agreed within 0.13 meV per atom in nine of ten, but about one magnetic run in fifty ended in another state."}}, "run_times": {"relaxation_and_ground_state": ["r²SCAN+rVV10 single point, 2 runs (12 atoms, spin-polarised): 27 s (24 k-points) and 29 s (3×3×3 k-mesh) on 4 vCPUs (Intel Xeon).", "r²SCAN+rVV10 relaxation, 3 runs (12 atoms): from 9 s (3×3×3 k-mesh, 5 steps) to 19 s (48 k-points, 6 steps) on 16 vCPUs (Intel Xeon), summing to 44 s.", "r²SCAN+rVV10 single point with band energies (12 atoms, 48 k-points, bands at 62 k-points): 12 s on 16 vCPUs (AMD EPYC).", "r²SCAN+rVV10 single point with band energies (12 atoms, 48 k-points, bands at 11 k-points): 19 s on 4 vCPUs (AMD EPYC).", "Together these used 20 vCPU-minutes."]}}